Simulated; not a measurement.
{"formula": "Mg4Rh7P6", "space_group": "Im-3m", "property": "relaxed structure and formation energy", "method": {"name": "r²SCAN", "program": "dft", "known_error": "On compounds other than oxides and halides in our tests, it missed measured formation enthalpies by 0.06 eV per atom and volumes by 1.6% on average. Its competing phases and elements may have used one too. Put on one zero, their energies agreed within 0.13 meV per atom in nine of ten, but about one magnetic run in fifty ended in another state."}, "notes": ["A learned potential took the relaxation's first steps, and DFT finished it. No distortion of lower symmetry was looked for, except any that an order of spins or orbitals brings, so the crystal may be unstable against one.", "The hull is built from a list of measured and predicted phases of these elements, in the same method. Most of those were relaxed by a learned potential and then loosely by DFT, which in a few left the potential's cell as it was.", "In our tests the cohesive energies of 22 transition metals missed by 0.4 eV per atom on average, and a compound carries its elements' errors in proportion.", "The states at the Fermi level are averaged over about 0.1 eV.", "A label such as Rh1 counts that element's sites, in the structure's order.", "The formation energy is relative to hcp Mg, fcc Rh and black P (measured enthalpies usually start from red P or else from white P, which lies higher).", "Our list of phases has no other structure of this formula, so none was compared."], "values": {"formation_energy_eV_per_atom": -0.845, "energy_above_hull_meV_per_atom": 0, "cohesive_energy_eV_per_atom": 4.68, "band_gap_eV": 0.0, "states_at_fermi_level_per_eV_per_atom": 0.26, "unenhanced_sommerfeld_coefficient_mJ_per_K2_per_mol_of_atoms": 0.62, "density_g_per_cm3": 6.89, "volume_Å3_per_atom": 14.22, "magnetic_order": "none", "dimensions_of_bonding": 3, "is_polar": false, "nearest_neighbours_Å": {"Rh–P": 2.42, "Mg–Rh": 2.78}, "neighbours": {"Mg": "6 Rh at 2.78 Å and 6 P at 2.83 Å [MgP₆ octahedron, angles 78 to 102°]", "Rh1": "6 P at 2.51 Å [RhP₆ octahedron]", "Rh2": "4 P at 2.42 Å, 4 Rh at 2.78 Å and 4 Mg at 2.78 Å", "P": "5 Rh (4 at 2.42 and 1 at 2.51 Å) and 4 Mg at 2.83 Å"}, "shortest_distances_of_other_pairs_Å": {"Mg–Mg": 3.92}, "lowest_mixture_of_other_formulas": [{"formula": "Rh2P", "space_group": "Fm-3m", "share_of_atoms": 0.582, "formation_energy_eV_per_atom": -0.844, "structure_is_from": "the Materials Project"}, {"formula": "Mg3P2", "space_group": "Ia-3", "share_of_atoms": 0.353, "formation_energy_eV_per_atom": -0.824, "structure_is_from": "the Materials Project"}, {"formula": "Mg4Rh4P3", "space_group": "C2/c", "share_of_atoms": 0.065, "formation_energy_eV_per_atom": -0.817, "structure_is_from": "our own calculations"}], "energy_above_that_mixture_meV_per_atom": -10}, "measured": ["Measured at an unlisted temperature: a = 7.841 Å (Wurth et al., Zeitschrift für anorganische und allgemeine Chemie 627, 1213, 2001; COD 1526971). The relaxed volume is 0.3% larger. In the measured cell, the relaxed fractional coordinates put every atom within 0.02 Å of its measured place.", "Measured: volume 14.18 Å³/atom (diffraction)."], "structure": {"cell": {"a": 7.849}, "sites": [["Mg", "8c", 0.25, 0.25, 0.25], ["Rh", "2a", 0, 0, 0], ["Rh", "12d", 0.25, 0, 0.5], ["P", "12e", 0.3198, 0, 0]], "relaxed_in": "r²SCAN", "before_relaxation": {"source": "a measured one from the Crystallography Open Database", "space_group": "Im-3m", "cell": {"a": 7.841}, "sites": [["Mg", "8c", 0.25, 0.25, 0.25], ["Rh", "2a", 0, 0, 0], ["Rh", "12d", 0.25, 0, 0.5], ["P", "12e", 0.3182, 0, 0]]}}, "notes_on_the_results": {"notes": ["Through its 6 P, Mg shares faces with 2 Rh, edges with 6 Mg and 6 Rh, and corners with 6 Mg (Mg–P–Mg 158°) and 12 Rh. Through its 6 P, Rh1 shares faces with 8 Mg, and corners with 24 Rh (Rh–P–Rh 126°). Through its 4 P, Rh2 shares edges with 4 Mg and 6 Rh, and corners with 8 Mg and 4 Rh (Rh–P–Rh 126°).", "The relaxed crystal is itself among the listed phases, one from the Materials Project, and the Materials Project or the COD lists a sample in its space group.", "No lower state came from starting with parallel or opposed spins."]}, "run_times": {"relaxation_and_ground_state": ["r²SCAN single point, 6 runs (17 atoms): from 8 s (6×6×6 k-mesh, light settings) to 17 s (6×6×6 k-mesh, spin-polarised, light settings) on 4 vCPUs (AMD EPYC), summing to 81 s.", "r²SCAN single point, 2 runs (34 atoms, 108 k-points, spin-polarised, light settings): 10 to 25 s each on 16 vCPUs (AMD EPYC).", "r²SCAN relaxation (17 atoms, 6×6×6 k-mesh, 4 steps): 5 s on 16 vCPUs (AMD EPYC).", "r²SCAN single point with band energies (17 atoms, 6×6×6 k-mesh, bands at 50 k-points): 9 s on 16 vCPUs (AMD EPYC).", "Together these used 18 vCPU-minutes."]}}